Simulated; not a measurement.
{"formula": "Tl2MnBr5", "space_group": "Cm", "property": "relaxed structure and formation energy", "method": {"name": "r²SCAN+U+rVV10 (U = 1.7 eV on Mn)", "program": "our DFT code", "known_error": "On oxides and halides with a U in our tests, it missed measured formation enthalpies by 0.03 eV per atom and volumes by 2% on average. Its competing phases and elements may have used any of our builds. Put on one zero, their energies agreed within 0.13 meV per atom in nine of ten, but about one magnetic run in fifty ended in another state."}, "notes": ["A learned potential took the relaxation's first steps, and DFT finished it. No distortion of lower symmetry was looked for, except any that an order of spins or orbitals brings, so the crystal may be unstable against one.", "The values with spin–orbit coupling rest on a further run, with no atom moved and the spins started along c. All the others leave it out. In our tests on six compounds, our DFT code and VASP differed by 0.01 eV per atom on average in the coupling's effect on the formation energy.", "The hull is built from a list of measured and predicted phases of these elements, in the same method. Most of those were relaxed by a learned potential and then loosely by DFT, which in a few left the potential's cell as it was.", "The energies of the metals with a U, and of O₂, F₂ and Cl₂, each have a shift that is fitted to measured formation enthalpies.", "A label such as Tl1 counts that element's sites, in the structure's order.", "The formation energy is relative to hcp Tl, Mn's fitted energy and solid Br₂.", "In our tests on five chlorides and bromides, the gap in r²SCAN with a U was up to 1.5 eV too narrow.", "r²SCAN+U+rVV10 can choose the wrong magnetic order, or give one to a crystal that really has none."], "caution": "Some of these results are doubtful; see the notes after them.", "values": {"formation_energy_eV_per_atom": -0.899, "energy_above_hull_meV_per_atom": 93, "band_gap_eV": 0.57, "gap_is_direct": false, "least_direct_gap_eV": 0.78, "density_g_per_cm3": 5.47, "volume_Å3_per_atom": 32.75, "magnetic_order": "ferromagnetic", "kind_of_order_is_decided_in_this_method": true, "net_moment_μB_per_formula_unit": 4.0, "formation_energy_with_spin_orbit_eV_per_atom": -0.852, "band_gap_with_spin_orbit_eV": 0.54, "dimensions_of_bonding": 3, "is_polar": true, "nearest_neighbours_Å": {"Mn–Br": 2.47, "Tl–Br": 3.33}, "neighbours": {"Tl1": "9 Br at 3.33 to 3.67 Å", "Tl2": "10 Br at 3.37 to 3.76 Å", "Mn": "5 Br (2 at 2.47, 2 at 2.48 and 1 at 2.49 Å) [MnBr₅ square pyramid]", "Br1": "1 Mn at 2.49 Å and 3 Tl (1 at 3.33 and 2 at 3.76 Å)", "Br2": "1 Mn at 2.47 Å and 4 Tl at 3.38 to 3.62 Å", "Br3": "1 Mn at 2.48 Å and 4 Tl at 3.37 to 3.67 Å"}, "lowest_mixture_of_other_formulas": [{"formula": "TlMnBr3", "space_group": "Pnma", "share_of_atoms": 0.625, "formation_energy_eV_per_atom": -1.159, "structure_is_by_analogy": true}, {"formula": "Tl2Br3", "space_group": "C2/c", "share_of_atoms": 0.208, "formation_energy_eV_per_atom": -0.826, "structure_is_from": "the Materials Project"}, {"formula": "TlBr3", "space_group": "C2/m", "share_of_atoms": 0.167, "formation_energy_eV_per_atom": -0.577, "structure_is_by_analogy": true}], "energy_above_that_mixture_meV_per_atom": 93}, "structure": {"cell": {"a": 11.669, "b": 7.47, "c": 7.697, "beta": 128.66}, "sites": [["Tl", "2a", 0, 0, 0], ["Tl", "2a", 0.4981, 0, 0.4499], ["Mn", "2a", 0.2217, 0, 0.6822], ["Br", "2a", 0.9509, 0, 0.3828], ["Br", "4b", 0.2413, 0.2307, 0.9299], ["Br", "4b", 0.2826, 0.232, 0.5215]], "relaxed_in": "r²SCAN+U+rVV10 (U = 1.7 eV on Mn)", "before_relaxation": {"source": "a calculated one from the Open Quantum Materials Database", "space_group": "I4mm", "cell": {"a": 7.604, "c": 9.899}, "sites": [["Tl", "4b", 0, 0.5, 0], ["Mn", "2a", 0, 0, 0.2489], ["Br", "2a", 0, 0, 0.499], ["Br", "8c", 0.2256, 0.2256, 0.2075]]}}, "notes_on_the_results": {"notes": ["The crystal's relaxation began in space group I4mm with 8 atoms in the primitive cell, and didn't keep that symmetry.", "Through its 9 Br, Tl1 shares faces with 4 Tl and 1 Mn, edges with 2 Tl and 3 Mn, and corners with 8 Tl. Through its 10 Br, Tl2 shares faces with 4 Tl and 2 Mn, edges with 2 Tl and 2 Mn, and corners with 10 Tl. Through its 5 Br, Mn shares faces with 3 Tl, and edges with 5 Tl.", "Another structure of this formula, one from OQMD in space group I4mm, lies 2 meV per atom above the crystal, which counts as a tie, and has nearly the same volume.", "Occupations of the d shells' natural orbitals, out of 1 for each spin, with U = 1.7 eV on Mn: Mn, majority 1.00 × 3, 0.99, 0.75 and minority 0.23, 0.13, 0.06 × 2, 0.05.", "The electrons with a U may settle in several states, and this is the lowest that a search found in this cell.", "The band gap is indirect, from a point near k = (0.64, 0, −0.32) to the zone-boundary point k = (0.5, 0.5, −0.5). Both edges of the gap belong to the majority spin. The least direct gap within one spin lies at Γ. Here k is in the reciprocal axes of the conventional cell."]}, "run_times": {"relaxation_and_ground_state": ["The learned potential PET-OMat, first guess at the structure, which DFT may not use (8 atoms): 7 s on 4 vCPUs (AMD EPYC).", "Our DFT code, r²SCAN+U+rVV10 single point, 12 runs (spin-polarised): from 12 s (8 atoms, 3×3×3 k-mesh) to 52 s (8 atoms, 6×6×6 k-mesh) on 4 vCPUs (Intel Xeon), summing to 4.9 min.", "Our DFT code, r²SCAN+U+rVV10 single point, 6 runs (spin-polarised): from 14 s (16 atoms, 32 k-points, light settings) to 33 s (32 atoms, 16 k-points, light settings) on 16 vCPUs (Intel Xeon), summing to 2.1 min.", "Our DFT code, r²SCAN+U+rVV10 search for the lowest filling of the orbitals, 2 runs (8 atoms, spin-polarised, light settings): 22 s (2×2×2 k-mesh) and 30 s (12 k-points) on 4 vCPUs (Intel Xeon).", "Our DFT code, r²SCAN+U+rVV10 search for the lowest filling of the orbitals (32 atoms, 4 k-points, spin-polarised, light settings): 47 s on 16 vCPUs (Intel Xeon).", "Our DFT code, r²SCAN+U+rVV10 relaxation, 9 runs (spin-polarised): from 9 s (8 atoms, 4×4×4 k-mesh, 2 steps) to 4.9 min (32 atoms, 64 k-points, 8 steps) on 16 vCPUs (Intel Xeon), summing to 12 min.", "Our DFT code, r²SCAN+U+rVV10 single point with band energies, 2 runs (8 atoms, 144 k-points, spin-polarised): 26 s (bands at 66 k-points) and 34 s (bands at 144 k-points) on 16 vCPUs (Intel Xeon).", "Our DFT code, r²SCAN+U+rVV10 single point with band energies (8 atoms, 48 k-points, bands at 17 k-points, spin-polarised): 33 s on 4 vCPUs (Intel Xeon).", "Our DFT code, r²SCAN+U+rVV10+SOC single point with band energies (8 atoms, 48 k-points, bands at 17 k-points): 31 s on 16 vCPUs (Intel Xeon).", "Together these used 4.7 vCPU-hours."]}}